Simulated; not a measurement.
{"formula": "HfFeIr4Zn2", "space_group": "P4/mmm", "property": "orbital make-up of the electronic states", "method": {"name": "r²SCAN, with Löwdin's projections of the states", "program": "our DFT code", "known_error": "In our tests on 61 crystals, our DFT code and VASP agreed within 0.05 eV on a centre and 1 point on a share nine times in ten, but another choice of orbitals often changes a share by 10 to 60% of itself, and typically moves a centre by 0.1 eV, or by 0.3 for an early metal's d and 0.7 for a metal's p."}, "notes": ["Our DFT code projects the states on free atoms' orbitals, made orthogonal by Löwdin's method, and our own script averages over energy, so counts and shares are approximate.", "A shell's centre is the mean energy of the middle 80% of its filled states, over all its element's atoms, and its marks are the means around their 10% and 90% points. Its count includes its share of the bonds, so a formally empty shell has one too.", "In our tests against measurement (in arXiv:1505.05245 and arXiv:2007.11150), r²SCAN put the d states of Zn and Cd 1.6 to 3.2 eV too high.", "Energies are from the Fermi level, and states are counted down to −12 eV, or −17 for Hf 5d and Zn 3d. A shell may have gaps between its marks, so its centre is a mean and needn't be a level. Weight in a distant band can pull a mark far out, and the centre too.", "Densities of states are of both spins, and are converged to about 5%, except beside narrow peaks and in dips. Those at the Fermi level are averaged over about 0.1 eV, so beside a steep edge they take in its tail.", "The rest of the states lies in shells that aren't named, such as most elements' outer s, or in no orbital, as between the atoms. Most metals' empty p shells aren't projected on, so their neighbours' counts and shares take in part of that weight.", "These states are calculated without spin–orbit coupling, which would split Hf 5d and Ir 5d.", "The remaining notes are on the crystal's structure and ground state.", "r²SCAN puts the magnetic metals Cr, Fe and Co too low in energy beside many of their compounds, so one that has been made can seem unstable, most of all where that element is among its competing phases.", "r²SCAN can give a metal moments that are too large, or that the real one lacks, and can choose the wrong order."], "values": {"filled_shells": {"Hf 5d": {"electrons_per_atom": 3.2, "centre_eV": -3.46, "lower_mark_eV": -6.5, "upper_mark_eV": -1.1}, "Fe 3d": {"electrons_per_atom": 6.4, "centre_eV": -3.82, "lower_mark_eV": -5.6, "upper_mark_eV": -1.3}, "Ir 5d": {"electrons_per_atom": 8.2, "centre_eV": -2.9, "lower_mark_eV": -5.5, "upper_mark_eV": -1.0}, "Zn 3d": {"electrons_per_atom": 10.0, "centre_eV": -7.1, "lower_mark_eV": -7.4, "upper_mark_eV": -5.9}}, "states_at_the_fermi_level_per_eV_per_atom": 0.19, "mean_states_per_eV_per_atom_in_ranges_from_the_fermi_level": {"−1.5 to 0 eV": 0.75, "−0.3 to 0 eV": 0.24, "0 to 0.3 eV": 0.16, "0 to 1.5 eV": 0.45}, "shares_at_the_fermi_level_percent": {"Ir 5d": 64, "Fe 3d": 9, "Hf 5d": 9, "Zn 3d": 1, "the rest": 17}, "states_at_the_fermi_level_per_eV_per_atom_of_its_element": {"Hf 5d": 0.13, "Fe 3d": 0.13, "Ir 5d": 0.24, "Zn 3d": 0.008}}, "structure": {"cell": {"a": 4.323, "c": 6.172}, "sites": [["Hf", "1a", 0, 0, 0], ["Fe", "1d", 0.5, 0.5, 0.5], ["Ir", "4i", 0, 0.5, 0.2637], ["Zn", "1b", 0, 0, 0.5], ["Zn", "1c", 0.5, 0.5, 0]], "relaxed_in": "r²SCAN", "starting_structure": "a calculated one from the Open Quantum Materials Database"}, "ground_state": {"method": "r²SCAN", "program": "our DFT code", "energy_above_hull_meV_per_atom": 22, "magnetic_order": "ferromagnetic"}, "notes_on_the_results": {"notes": ["Within 1.5 eV of the Fermi level the density of states, per eV and atom and averaged over about 0.1 eV, is highest (1.09) at −1.20 eV. Within 1.5 eV of the Fermi level it is lowest (0.096) at +0.55 eV."]}, "run_times": {"this_property": ["Our DFT code, r²SCAN single point with density of states (8 atoms, 384 k-points, 2,475-point k-mesh for the density of states, spin-polarised): 38 s on 16 vCPUs (AMD EPYC)."]}}